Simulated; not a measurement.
{"formula": "LaRuAl11", "space_group": "C2/m", "property": "orbital make-up of the electronic states", "method": {"name": "r²SCAN, with Löwdin's projections of the states", "program": "our DFT code", "known_error": "In our tests on 61 crystals, our DFT code and VASP agreed within 0.05 eV on a centre and 1 point on a share nine times in ten, but another choice of orbitals often changes a share by 10 to 60% of itself, and typically moves a centre by 0.1 eV, or by 0.3 for an early metal's d and 0.7 for a metal's p."}, "notes": ["Our DFT code projects the states on free atoms' orbitals, made orthogonal by Löwdin's method, and our own script averages over energy, so counts and shares are approximate.", "A shell's centre is the mean energy of the middle 80% of its filled states, over all its element's atoms, and its marks are the means around their 10% and 90% points. Its count includes its share of the bonds, so a formally empty shell has one too.", "Energies are from the Fermi level, and states are counted down to −12 eV, or −17 for La 5d and Al 3p. A shell may have gaps between its marks, so its centre is a mean and needn't be a level. Weight in a distant band can pull a mark far out, and the centre too.", "Densities of states are of both spins, and are converged to about 5%, except beside narrow peaks and in dips. Those at the Fermi level are averaged over about 0.1 eV, so beside a steep edge they take in its tail.", "The rest of the states lies in shells that aren't named, such as most elements' outer s, or in no orbital, as between the atoms. Most metals' empty p shells aren't projected on, so their neighbours' counts and shares take in part of that weight.", "The d shell of La is wide enough to take in part of the neighbours' states, so its weight in the filled states and at the Fermi level can be too high.", "The f shell of La is empty in the free atom, so its count is mixed in from other states, and its weight in the filled states and at the Fermi level depends much on the projection."], "structure": {"cell": {"a": 5.203, "b": 12.686, "c": 7.179, "beta": 110.42}, "sites": [["La", "2a", 0, 0, 0], ["Ru", "2d", 0, 0.5, 0.5], ["Al", "2c", 0, 0, 0.5], ["Al", "4e", 0.25, 0.25, 0], ["Al", "8j", 0.1111, 0.3895, 0.2323], ["Al", "8j", 0.1885, 0.174, 0.3609]], "relaxed_in": "r²SCAN", "starting_structure": "a calculated one from the Alexandria database"}, "values": {"filled_shells": {"La 5d": {"electrons_per_atom": 2.4, "centre_eV": -2.72, "lower_mark_eV": -6.5, "upper_mark_eV": -0.5}, "La 4f": {"electrons_per_atom": 0.2, "centre_eV": -1.34, "lower_mark_eV": -4.3, "upper_mark_eV": -0.1}, "Ru 4d": {"electrons_per_atom": 7.7, "centre_eV": -2.89, "lower_mark_eV": -5.2, "upper_mark_eV": -1.1}, "Al 3p": {"electrons_per_atom": 2.1, "centre_eV": -4.21, "lower_mark_eV": -8.5, "upper_mark_eV": -1.0}}, "states_at_the_fermi_level_per_eV_per_atom": 0.38, "mean_states_per_eV_per_atom_in_ranges_from_the_fermi_level": {"−1.5 to 0 eV": 0.37, "−0.3 to 0 eV": 0.39, "0 to 0.3 eV": 0.38, "0 to 1.5 eV": 0.45}, "shares_at_the_fermi_level_percent": {"Al 3p": 48, "Ru 4d": 11, "La 5d": 11, "La 4f": 3, "the rest": 27}, "states_at_the_fermi_level_per_eV_per_atom_of_its_element": {"La 5d": 0.54, "La 4f": 0.16, "Ru 4d": 0.55, "Al 3p": 0.22}}, "ground_state": {"method": "r²SCAN", "program": "our DFT code", "energy_above_hull_meV_per_atom": 34, "magnetic_order": "none"}, "notes_on_the_results": {"notes": ["Within 1.5 eV of the Fermi level the density of states, per eV and atom and averaged over about 0.1 eV, is highest (0.55) at the upper end of that range. Within 1.5 eV of the Fermi level it is lowest (0.31) at −0.45 eV."]}, "run_times": {"this_property": ["Our DFT code, r²SCAN single point with density of states (13 atoms, 384 k-points, 2,250-point k-mesh for the density of states): 47 s on 16 vCPUs (AMD EPYC)."]}}